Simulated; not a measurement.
{"formula": "V2RhIr", "space_group": "Amm2", "property": "Bader charges", "method": {"name": "r²SCAN, with Bader's analysis of the density", "program": "our DFT code", "known_error": "In our tests on over 100 crystals, our DFT code's and VASP's mean charges of an element differed by 0.01 e in the median, and by about 0.3 e at most, in perchlorates, where our DFT code's match a calculation with all the electrons."}, "notes": ["A Bader charge is not an oxidation state: in a salt it's usually smaller, and in an alloy it also counts how the atoms share the space.", "Our own script averages the atoms' charges, and gives any maximum of the density on a bond between two like atoms of a non-metal or metalloid to those atoms.", "Electrons between the atoms, as in an electride, count as an atom's unless the density has a maximum there.", "The values leave out spin–orbit coupling."], "caution": "The crystal's structure or ground state is in some doubt; see the notes after the results.", "structure": {"cell": {"a": 2.802, "b": 5.744, "c": 6.715}, "sites": [["V", "4d", 0, 0.2046, 0], ["Rh", "2b", 0.5, 0, 0.2846], ["Ir", "2b", 0.5, 0, 0.7178]], "relaxed_in": "r²SCAN", "starting_structure": "a calculated one from the Open Quantum Materials Database"}, "values": {"mean_charges_e": {"V": 1.13, "Rh": -0.93, "Ir": -1.33}, "mean_basin_volumes_Å3": {"V": 9.2, "Rh": 16.8, "Ir": 19.0}}, "ground_state": {"method": "r²SCAN", "program": "our DFT code", "energy_above_hull_meV_per_atom": 0, "magnetic_order": "antiferromagnetic", "kind_of_order_is_decided_in_this_method": false}, "notes_on_the_results": {"notes": ["The remaining notes are on the crystal's structure and ground state.", "The magnetic order is undecided, since the lowest states are too close to rank with confidence. DFT often gives a metal weak moments that the real one lacks, so this one's may not be real."]}, "run_times": {"this_property": ["Our DFT code, r²SCAN single point with Bader charges (4 atoms, 4,056 k-points, spin-polarised): 1.9 min on 16 vCPUs (AMD EPYC)."]}}